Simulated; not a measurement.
{"film": "borophosphosilicate glass with three B and two P to 14 Si", "guest": "Sn", "charge": "0", "method": "Plane-wave PAW DFT in our DFT code, at Γ, in fixed periodic cells with one added atom of the guest. Many starts were proposed by a learned potential, and r²SCAN found every structure here, with a cutoff of 330 eV, coarse grids and a held total spin. Energies are single points at those structures, with a free spin and the program's search for lower electronic states, in r²SCAN, r²SCAN+rVV10 and PBEsol at 570 eV, and in HSE06 and DD-PBE0 at 510 eV. (The cutoffs are smooth, and the program's warnings quote their upper ends, 10% higher.) Another method may prefer another site, spin or path than r²SCAN's. DD-PBE0 is PBE0 with 1/ε∞ of exact exchange, here 0.46. A full shell with a wide gap was tested for a magnetic state only in r²SCAN. There is no spin–orbit coupling, and no thermal or zero-point term. A cell's highest filled and lowest empty Kohn–Sham levels are given where they lie at the guest, shifted for its images, which can put them outside the gap.", "cells": "The film is modelled by 5 periodic cells, with no surface, which were chosen from 12 for a low energy and a wide gap. Each was built from chosen groups, with no dangling bond, by Wooten, Winer and Weaire's bond switching on our own rough springs, at a chosen 2.18 g/cm³, so its chemistry is assumed, and a deposited film has more defects. The learned potential PET-MAD-S 1.6 then relaxed each, with or without a brief anneal, and kept whichever of 40 or more local disturbances lowered it, and r²SCAN+rVV10 relaxed it to zero stress. This record uses 2 of them.", "check_against_measurements": "This film and charge haven't been checked. In the method's main check, which it missed, singly charged ions' barriers in SiO₂ and As₂Se₃ were about a quarter too low. Six looser comparisons were from 56% too low to 31% too high, and four disputed or doubtful measurements were missed by factors of 2 to 9.", "known_errors": "Cells' barriers scatter by a median 21% of their mean. A missed chain leaves a barrier too high, and a missed site too low. Searched twice as hard from another seed, 11 barriers under 2.8 eV moved by a mean of 7% (37% at worst). Higher ones are usually too high: 11 moved by a mean of 12% (39% at worst), mostly downwards. The RPA, at r²SCAN's structures, differed from 113 full shells' barriers by a mean of 4%, and VASP's r²SCAN from 14 barriers by 1%. In cells four times as large, 9 barriers at charge +1 moved by a mean of 1.4%, and 3 other saddles weren't found again. Real films have rarer and deeper traps, and other defects, than a few small cells do.", "film_alone": {"atoms_in_a_cell": {"Si": 28, "B": 6, "P": 4, "O": 75}, "density_g_per_cm3": 2.26, "r²SCAN_permittivity_at_Γ_as_a_median_of_three_cells": {"static": 3.95, "optical": 2.19}, "gap_at_Γ_eV": {"r²SCAN": 5.89, "r²SCAN+rVV10": 5.76, "PBEsol": 5.25, "HSE06": 7.01, "DD-PBE0": 9.91}}, "definitions": "A cell's barrier is the highest top on the lowest chain of hops found that takes the guest from its lowest site to a site at least 10 Å away, and counts from the lowest site. The search, in r²SCAN, pulled the guest from the low sites in many directions, ran elastic bands between some of them, converged the saddles that mattered, and relaxed to both sides of each. The other methods were run only at the first site and r²SCAN's one or two highest tops, so they can miss their own highest. It's that atom's own barrier, with no field and no other defect. The charge is the whole cell's, and the barrier has no correction for its images. The film's strain energy is that of its atoms as they stand, with the guest taken away, over the untouched film. Its lasting change compares the last site with the first, each emptied and relaxed. Two of the film's atoms count as bonded up to 0.33 Å over their covalent radii's sum, unless both are Si, Ge, B or P and they share two or more N, O or C neighbours. A bond is listed as broken or made only if their distance also changes by over 0.5 Å, and a metal's contacts with metals, Si or Ge aren't listed.", "this_charge's_mean_energy_over_the_stablest_at_mid-gap_eV": {"r²SCAN": 0.0, "HSE06": 0.0}, "mean_barrier_eV": {"r²SCAN": 2.97, "r²SCAN+rVV10": 2.9, "PBEsol": 2.37, "HSE06": 3.03, "DD-PBE0": 3.24}, "methods_spread_percent_of_r²SCAN's": 29, "methods_agree_on_the_cells'_order": true, "rates": {"about": "log₁₀ of the rate a second of such a move, from each method's mean barrier, with an assumed prefactor of 10¹³ a second, no field, and the film and the charge unchanged. An error of 0.2 eV is 1.5 powers of ten at 400 °C.", "100 °C": {"r²SCAN": -27.1, "r²SCAN+rVV10": -26.2, "PBEsol": -19.0, "HSE06": -27.9, "DD-PBE0": -30.8, "r²SCAN's_slowest_and_fastest_cells": [-35.1, -19.0]}, "400 °C": {"r²SCAN": -9.2, "r²SCAN+rVV10": -8.7, "PBEsol": -4.7, "HSE06": -9.7, "DD-PBE0": -11.3, "r²SCAN's_slowest_and_fastest_cells": [-13.7, -4.7]}}, "by_cell": {"cell 1": {"search": "4 paths that a learned potential proposed, 321 pulls (39 of them drawing together atoms of the film that had lost a bond) and 11 bands met 113 sites and 40 converged saddles, in 16,544 force calls, of which the last 3,745 gained little or nothing.", "barrier_eV": {"r²SCAN": 2.37, "r²SCAN+rVV10": 2.36, "PBEsol": 1.77, "HSE06": 2.26, "DD-PBE0": 2.51, "r²SCAN in VASP 6.6.1": 2.43}, "r²SCAN": {"lowest_site": {"film's_bonds_changed": {"broken": {"P–O": 1}}, "neighbours_Å": "O 1.99, O 2.04", "guest's_Bader_charge_e": 1.48, "cell's_moment_μB": 0, "highest_filled_level": {"over_the_film's_valence_edge_eV": 1.61, "share_on_the_guest": 0.04}, "lowest_empty_level": {"over_the_film's_valence_edge_eV": 4.3, "share_on_the_guest": 0.64}, "film's_strain_energy_eV": 6.17, "atoms_within_3.6_Å_of_the_guest_xyz": "O 1.52 -0.43 1.21; O 1.19 1.11 -1.22; O 0.73 3.14 0.25; P 1.52 2.65 -1.18; Si 2.25 0.02 2.55; O -0.99 -0.36 3.31; O -0.43 -0.73 -3.38; O -2.38 -1.72 -1.94; O -1.33 3.21 -0.84"}, "highest_top": {"distance_from_the_lowest_site_Å": 9.7, "film's_bonds_changed_since_then": {"broken": {"P–O": 1}, "made": {"B–O": 2, "P–O": 1}}, "neighbours_Å": "O 2.27, O 2.65", "guest's_Bader_charge_e": 1.6, "cell's_moment_μB": 0, "lowest_empty_level": {"over_the_film's_valence_edge_eV": 2.51, "share_on_the_guest": 0.69}, "film's_strain_energy_eV": 7.92, "atoms_within_3.6_Å_of_the_guest_xyz": "O 0.34 1.89 -1.20; O 0.92 0.04 2.48; O -1.54 -2.16 0.29; O -2.04 1.31 -1.16; O 2.61 1.20 -0.46; O -0.23 -2.00 2.51; O 0.87 2.48 1.88; Si -1.09 2.47 -1.82; Si 1.90 2.49 -1.17; O -0.76 -2.45 -2.19; B 0.41 -1.03 3.23; Si -1.74 -2.26 1.93; O -2.56 -0.91 2.21; Si 1.74 1.45 2.78"}, "hops": [{"top_eV": 1.8, "neighbours_at_the_top_Å": "O 2.03, O 2.08, O 2.40", "next_site_eV": 0.81, "neighbours_there_Å": "O 1.93, P 2.72", "guest_moves_Å": 1.1, "film's_largest_move_Å": 1.6, "lesser_sites_passed": 1}, {"top_eV": 2.11, "neighbours_at_the_top_Å": "O 2.32, P 2.50, O 2.65", "next_site_eV": 0.59, "neighbours_there_Å": "O 2.01, P 2.70", "guest_moves_Å": 1.7, "film's_largest_move_Å": 2.1, "lesser_sites_passed": 1}, {"top_eV": 1.29, "top_is": "the highest point of a pull or a band, as no saddle converged", "neighbours_at_the_top_Å": "O 2.15, O 2.27, O 2.54", "next_site_eV": 1.13, "neighbours_there_Å": "O 2.05, O 2.32, O 2.50", "guest_moves_Å": 0.9, "film's_largest_move_Å": 0.9}, {"top_eV": 2.11, "neighbours_at_the_top_Å": "O 2.29, O 2.46, O 2.55", "next_site_eV": 1.68, "neighbours_there_Å": "O 2.13, O 2.44, O 2.50", "guest_moves_Å": 2.5, "film's_largest_move_Å": 1.2}, {"top_eV": 2.15, "neighbours_at_the_top_Å": "O 2.09, O 2.39, O 2.58", "next_site_eV": 0.01, "neighbours_there_Å": "O 2.13, O 2.24, O 2.39", "guest_moves_Å": 4.9, "film's_largest_move_Å": 1.2, "lesser_sites_passed": 1}, {"top_eV": 2.37, "neighbours_at_the_top_Å": "O 2.27, O 2.65", "next_site_eV": 1.47, "neighbours_there_Å": "O 2.25, O 2.52, O 2.54, O 2.63", "guest_moves_Å": 4.9, "film's_largest_move_Å": 0.3, "lesser_sites_passed": 1}], "film's_bonds_changed_at_the_end": {"broken": {"P–O": 1}, "made": {"B–O": 2, "P–O": 1}}, "lasting_change_in_the_film_eV": 2.96}}, "cell 2": {"search": "4 paths that a learned potential proposed, 792 pulls (117 of them drawing together atoms of the film that had lost a bond) and 15 bands met 230 sites and 61 converged saddles, in 40,643 force calls, of which the last 14,711 gained little or nothing.", "barrier_eV": {"r²SCAN": 3.56, "r²SCAN+rVV10": 3.45, "PBEsol": 2.97, "HSE06": 3.8, "DD-PBE0": 3.98}, "r²SCAN": {"lowest_site": {"film's_bonds_changed": {"broken": {"P–O": 1}}, "neighbours_Å": "O 2.03, O 2.08, O 2.25", "guest's_Bader_charge_e": 1.49, "cell's_moment_μB": 0, "highest_filled_level": {"over_the_film's_valence_edge_eV": 1.85, "share_on_the_guest": 0.1}, "film's_strain_energy_eV": 6.43, "atoms_within_3.6_Å_of_the_guest_xyz": "O 1.23 0.50 -1.53; O -1.14 1.67 -0.48; O -1.01 -1.29 -1.55; O -2.84 -1.09 1.09; Si 1.90 -0.24 -2.73; P -0.39 -2.09 -2.64; P -0.96 3.05 -1.20; O 0.04 -1.60 3.05; O -1.31 0.66 3.12; O 0.67 3.17 -1.52; O 1.08 -1.71 -2.95"}, "highest_top": {"distance_from_the_lowest_site_Å": 7.4, "film's_bonds_changed_since_then": {"broken": {"Si–O": 2, "P–O": 1}, "made": {"Si–O": 4}}, "neighbours_Å": "O 2.01, O 2.11, O 2.25", "guest's_Bader_charge_e": 1.49, "cell's_moment_μB": 0, "highest_filled_level": {"over_the_film's_valence_edge_eV": 1.09, "share_on_the_guest": 0.45}, "film's_strain_energy_eV": 10.84, "atoms_within_3.6_Å_of_the_guest_xyz": "O -0.29 -1.02 1.71; O -1.19 -1.55 -0.79; O -1.52 1.50 0.69; O 1.98 -1.93 0.06; Si -0.51 -2.24 -2.07; B -0.79 0.18 -3.12; Si -1.34 -0.78 2.86; O -0.23 -1.07 -3.17; P -1.88 1.89 2.08; O 2.40 2.31 -0.85; O 0.04 1.25 -3.22; O -1.33 0.90 3.15; O 0.95 -2.90 -1.85; B 1.97 -2.82 -1.00; Si 3.36 -1.17 0.53"}, "hops": [{"top_eV": 3.04, "neighbours_at_the_top_Å": "O 2.02, O 2.16, O 2.58", "next_site_eV": 2.24, "neighbours_there_Å": "O 2.13, O 2.22, O 2.34", "guest_moves_Å": 1.9, "film's_largest_move_Å": 2.9, "lesser_sites_passed": 2}, {"top_eV": 2.79, "neighbours_at_the_top_Å": "O 2.21, O 2.44, O 2.47, O 2.47", "next_site_eV": 1.08, "neighbours_there_Å": "O 2.19, O 2.28, O 2.40, O 2.50", "guest_moves_Å": 0.6, "film's_largest_move_Å": 2.3, "lesser_sites_passed": 1}, {"top_eV": 3.23, "neighbours_at_the_top_Å": "O 2.15, O 2.15, O 2.54", "next_site_eV": 2.3, "neighbours_there_Å": "O 2.03, O 2.17, O 2.51, O 2.57", "guest_moves_Å": 5.7, "film's_largest_move_Å": 2.3, "lesser_sites_passed": 2}, {"top_eV": 3.56, "neighbours_at_the_top_Å": "O 2.01, O 2.11, O 2.25", "next_site_eV": 2.16, "neighbours_there_Å": "O 2.06, O 2.06, O 2.27", "guest_moves_Å": 0.3, "film's_largest_move_Å": 2.9, "lesser_sites_passed": 3}, {"top_eV": 2.69, "neighbours_at_the_top_Å": "O 1.98, O 2.23, O 2.49", "next_site_eV": 1.94, "neighbours_there_Å": "O 2.02, O 2.22, O 2.41, O 2.60", "guest_moves_Å": 1.2, "film's_largest_move_Å": 2.0, "lesser_sites_passed": 3}, {"top_eV": 3.41, "neighbours_at_the_top_Å": "O 2.04, O 2.09, O 2.28", "next_site_eV": 2.55, "neighbours_there_Å": "O 1.94, O 2.31", "guest_moves_Å": 3.4, "film's_largest_move_Å": 1.7}], "film's_bonds_changed_at_the_end": {"broken": {"Si–O": 3, "P–O": 1}, "made": {"Si–O": 3, "B–O": 2, "P–O": 1}}, "lasting_change_in_the_film_eV": 5.71}}}, "doubts": ["Some of these results are doubtful; see the notes after them."], "notes_on_the_results": {"doubts": ["In cell 1 the guest leaves the film damaged, so a lower way probably exists, which may be a collective one.", "In cell 2 the guest leaves the film damaged, so a lower way probably exists, which may be a collective one."]}, "run_times": ["further relaxations at one charge, in r²SCAN at the searches' cutoff, in our DFT code, 2 runs (114 atoms): 105 to 110 s each on one H100.", "a stretch of the search for hops, in r²SCAN at the searches' cutoff, in our DFT code, 6 runs (114 atoms): 356 to 2,797 s each on one H100.", "searches for saddles and their ends with a learned potential, and not DFT, 4 runs (114 atoms): 157 to 525 s each on one shared H100.", "saddles from proposed paths, in r²SCAN at the searches' cutoff, in our DFT code, 2 runs (114 atoms): 110 to 135 s each on one H100.", "bands that could complete a lower chain, in r²SCAN at the searches' cutoff, in our DFT code, 2 runs (114 atoms): 33 to 69 s each on one H100.", "single points in r²SCAN, with the search for lower states, in our DFT code, 8 runs (113 to 114 atoms): 132 to 1,598 s each on 8 vCPUs (AMD EPYC 9755).", "single points in r²SCAN, then r²SCAN+rVV10, then PBEsol, with the search for lower states, in our DFT code, 5 runs (114 atoms): 152 to 610 s each on 8 vCPUs (AMD EPYC 9755).", "single points in HSE06, then DD-PBE0, with the search for lower states, in our DFT code, 3 runs (114 atoms): 29 to 33 s each on one H100.", "relaxations of the film with the guest taken out, in r²SCAN at the searches' cutoff, in our DFT code, 2 runs (113 atoms): 676 to 1,111 s each on 4 vCPUs (AMD EPYC 9755).", "single points in HSE06, then DD-PBE0, with the search for lower states, in our DFT code, 2 runs (114 atoms): 714 to 827 s each on 16 vCPUs (AMD EPYC 9755)."]}